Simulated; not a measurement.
{"series": "Ions by the loss of O from RuOₙ, in the gas", "what_changes": "the number of O ligands, n", "about": "These values are gathered from the members' own records, and the series may have further members that aren't given here. A pair of members is compared in the methods that have both. The methods disagree on it if two put it in opposite orders, each by more than any stated margin, and it's otherwise too close to tell if one is within that margin. Signs are counted likewise. A percentage is null where the mean size is within the margin. Agreement between methods doesn't show that they're right.", "quantities": [{"quantity": "the threshold at 0 K of dissociative attachment, with the electron on what is lost, in eV", "methods_and_checks": ["A threshold is the least energy that an electron has to bring for the parts at rest, with no barrier or resonance calculated, and a negative one means that the step gives out energy. Single points in PySCF, in a triple-zeta basis with diffuse functions (quadruple zeta for CCSD(T)), on ωB97X-D3(BJ) structures, with a shared spin–orbit shift and, unless the value is vertical, zero-point energy. A member may never have been made. Each ion has the lowest form that any start reached. Other isomers weren't searched for, and may lie lower. Thresholds of attachment aren't checked against measurements."], "members": [{"member": "e⁻ + RuO → Ru + O⁻", "note": "One determinant may give only part of the spin–orbit lowering of the free Ru, so thresholds that produce it may be too high.", "ωB97M-V": 3.19, "PBE0-D3(BJ)": 3.3, "r²SCAN-D4": 3.75, "B2GP-PLYP-D3(BJ)": 3.58, "CCSD(T)": 3.45}, {"member": "e⁻ + RuO2 → RuO + O⁻", "note": "ωB97M-V is 0.38 eV from CCSD(T) for this value, so the main value is unsure. CCSD(T) is unsure, since its triples move it by 0.91 eV for this value.", "ωB97M-V": 3.76, "PBE0-D3(BJ)": 3.59, "r²SCAN-D4": 3.67, "B2GP-PLYP-D3(BJ)": 4.2, "CCSD(T)": 4.13}, {"member": "e⁻ + RuO3 → RuO2 + O⁻", "note": "ωB97M-V is 0.78 eV from CCSD(T) for this value, so the main value is unsure. CCSD(T) is unsure, since its triples move it by 0.61 eV for this value.", "ωB97M-V": 2.4, "PBE0-D3(BJ)": 2.8, "r²SCAN-D4": 3.54, "B2GP-PLYP-D3(BJ)": 3.42, "CCSD(T)": 3.19}, {"member": "e⁻ + RuO4 → RuO3 + O⁻", "note": "ωB97M-V is 0.70 eV from CCSD(T) for this value, so the main value is unsure. CCSD(T) is unsure, since its triples move it by 1.02 eV for this value.", "ωB97M-V": 1.79, "PBE0-D3(BJ)": 2.41, "r²SCAN-D4": 3.09, "B2GP-PLYP-D3(BJ)": 3.07, "CCSD(T)": 2.5}], "agreement": {"margin": 0.05, "all methods": {"on_each_member's_sign": {"agree": 4, "disagree": 0}, "on_each_pair's_order": {"agree": 5, "disagree": 1}}, "PBE0-D3(BJ) against ωB97M-V": {"on_each_member's_sign": {"agree": 4, "disagree": 0}, "on_each_pair's_order": {"agree": 6, "disagree": 0}, "mean_difference": 0.24, "mean_absolute_difference_as_percent_of_the_mean_size": 11.7, "mean_absolute_difference_in_changes_between_members_as_percent_of_their_mean_size": 39.7}, "r²SCAN-D4 against ωB97M-V": {"on_each_member's_sign": {"agree": 4, "disagree": 0}, "on_each_pair's_order": {"agree": 5, "disagree": 1}, "mean_difference": 0.728, "mean_absolute_difference_as_percent_of_the_mean_size": 27.7, "mean_absolute_difference_in_changes_between_members_as_percent_of_their_mean_size": 70.9}, "B2GP-PLYP-D3(BJ) against ωB97M-V": {"on_each_member's_sign": {"agree": 4, "disagree": 0}, "on_each_pair's_order": {"agree": 6, "disagree": 0}, "mean_difference": 0.783, "mean_absolute_difference_as_percent_of_the_mean_size": 28.1, "mean_absolute_difference_in_changes_between_members_as_percent_of_their_mean_size": 48.5}, "CCSD(T) against ωB97M-V": {"on_each_member's_sign": {"agree": 4, "disagree": 0}, "on_each_pair's_order": {"agree": 6, "disagree": 0}, "mean_difference": 0.533, "mean_absolute_difference_as_percent_of_the_mean_size": 19.1, "mean_absolute_difference_in_changes_between_members_as_percent_of_their_mean_size": 28.8}}}, {"quantity": "the threshold at 0 K of dissociative ionisation, in eV", "methods_and_checks": ["A threshold is the least energy that an electron has to bring for the parts at rest, with no barrier or resonance calculated, and a negative one means that the step gives out energy. Single points in PySCF, in a triple-zeta basis with diffuse functions (quadruple zeta for CCSD(T)), on ωB97X-D3(BJ) structures, with a shared spin–orbit shift and, unless the value is vertical, zero-point energy. A member may never have been made. Each ion has the lowest form that any start reached. Other isomers weren't searched for, and may lie lower. The check that follows covers only the members that are marked as within it. On 16 measured thresholds of dissociative ionisation (of halomethanes, three hydrides and three carbonyls), ωB97M-V is off by a mean of 0.25 eV (2.1%), which passes the limit of 3% that was set beforehand, as do its trends."], "members": [{"member": "e⁻ + RuO → Ru⁺ + O + 2 e⁻", "note": "ωB97M-V is 0.51 eV from CCSD(T) for this value, so the main value is unsure. CCSD(T) is unsure, since its triples move it by 0.78 eV for this value. Its own record has more doubts.", "ωB97M-V": 11.54, "PBE0-D3(BJ)": 11.98, "r²SCAN-D4": 12.75, "B2GP-PLYP-D3(BJ)": 12.1, "CCSD(T)": 12.05}, {"member": "e⁻ + RuO2 → RuO⁺ + O + 2 e⁻", "note": "The methods disagree on the spin of RuO⁺: the quartet is lower in PBE0-D3(BJ) and r²SCAN-D4, by up to 0.39 eV. The relaxed RuO⁺ is taken as the doublet in every method. ωB97M-V is 0.50 eV from CCSD(T) for this value, so the main value is unsure. Its own record has more doubts.", "ωB97M-V": 13.56, "PBE0-D3(BJ)": 13.77, "r²SCAN-D4": 14.3, "B2GP-PLYP-D3(BJ)": 14.01, "CCSD(T)": 14.05}, {"member": "e⁻ + RuO3 → RuO2⁺ + O + 2 e⁻", "note": "ωB97M-V is 0.47 eV from CCSD(T) for this value, so the main value is unsure. CCSD(T) is unsure, since its triples move it by 0.65 eV for this value.", "ωB97M-V": 13.95, "PBE0-D3(BJ)": 14.06, "r²SCAN-D4": 14.58, "B2GP-PLYP-D3(BJ)": 14.89, "CCSD(T)": 14.41}, {"member": "e⁻ + RuO4 → RuO3⁺ + O + 2 e⁻", "note": "ωB97M-V is 0.47 eV from CCSD(T) for this value, so the main value is unsure. CCSD(T) is unsure, since its triples move it by 1.03 eV for this value. Its own record has more doubts.", "ωB97M-V": 14.38, "PBE0-D3(BJ)": 14.63, "r²SCAN-D4": 15.13, "B2GP-PLYP-D3(BJ)": 17.36, "CCSD(T)": 14.85}], "agreement": {"margin": 0.05, "all methods": {"on_each_member's_sign": {"agree": 4, "disagree": 0}, "on_each_pair's_order": {"agree": 6, "disagree": 0}}, "PBE0-D3(BJ) against ωB97M-V": {"on_each_member's_sign": {"agree": 4, "disagree": 0}, "on_each_pair's_order": {"agree": 6, "disagree": 0}, "mean_difference": 0.253, "mean_absolute_difference_as_percent_of_the_mean_size": 1.9, "mean_absolute_difference_in_changes_between_members_as_percent_of_their_mean_size": 11.6}, "r²SCAN-D4 against ωB97M-V": {"on_each_member's_sign": {"agree": 4, "disagree": 0}, "on_each_pair's_order": {"agree": 6, "disagree": 0}, "mean_difference": 0.833, "mean_absolute_difference_as_percent_of_the_mean_size": 6.2, "mean_absolute_difference_in_changes_between_members_as_percent_of_their_mean_size": 19.6}, "B2GP-PLYP-D3(BJ) against ωB97M-V": {"on_each_member's_sign": {"agree": 4, "disagree": 0}, "on_each_pair's_order": {"agree": 6, "disagree": 0}, "mean_difference": 1.23, "mean_absolute_difference_as_percent_of_the_mean_size": 9.2, "mean_absolute_difference_in_changes_between_members_as_percent_of_their_mean_size": 89.5}, "CCSD(T) against ωB97M-V": {"on_each_member's_sign": {"agree": 4, "disagree": 0}, "on_each_pair's_order": {"agree": 6, "disagree": 0}, "mean_difference": 0.483, "mean_absolute_difference_as_percent_of_the_mean_size": 3.6, "mean_absolute_difference_in_changes_between_members_as_percent_of_their_mean_size": 1.9}}}, {"quantity": "the threshold at 0 K of dissociative attachment, with the electron on what remains, in eV", "methods_and_checks": ["A threshold is the least energy that an electron has to bring for the parts at rest, with no barrier or resonance calculated, and a negative one means that the step gives out energy. Single points in PySCF, in a triple-zeta basis with diffuse functions (quadruple zeta for CCSD(T)), on ωB97X-D3(BJ) structures, with a shared spin–orbit shift and, unless the value is vertical, zero-point energy. A member may never have been made. Each ion has the lowest form that any start reached. Other isomers weren't searched for, and may lie lower. Thresholds of attachment aren't checked against measurements."], "members": [{"member": "e⁻ + RuO → Ru⁻ + O", "note": "One determinant may give only part of the spin–orbit lowering of the free Ru⁻, so thresholds that produce it may be too high.", "ωB97M-V": 3.71, "PBE0-D3(BJ)": 3.89, "r²SCAN-D4": 4.4, "B2GP-PLYP-D3(BJ)": 4.09, "CCSD(T)": 3.81}, {"member": "e⁻ + RuO2 → RuO⁻ + O", "note": "CCSD(T) is unsure, since its triples move it by 0.88 eV for this value. In the reference determinant of B2GP-PLYP-D3(BJ), RuO⁻ is a mixture of spins (⟨S²⟩ is 4.10, against 3.75 for a pure quartet), which makes B2GP-PLYP-D3(BJ) less sure.", "ωB97M-V": 3.91, "PBE0-D3(BJ)": 3.78, "r²SCAN-D4": 3.9, "B2GP-PLYP-D3(BJ)": 4.4, "CCSD(T)": 4.08}, {"member": "e⁻ + RuO3 → RuO2⁻ + O", "note": "ωB97M-V is 0.70 eV from CCSD(T) for this value, so the main value is unsure. CCSD(T) is unsure, since its triples move it by 0.89 eV for this value.", "ωB97M-V": 1.61, "PBE0-D3(BJ)": 1.89, "r²SCAN-D4": 2.66, "B2GP-PLYP-D3(BJ)": 2.68, "CCSD(T)": 2.31}, {"member": "e⁻ + RuO4 → RuO3⁻ + O", "note": "ωB97M-V is 1.00 eV from CCSD(T) for this value, so the main value is unsure. CCSD(T) is unsure, since its triples move it by 1.51 eV for this value. Its own record has more doubts.", "ωB97M-V": 0.09, "PBE0-D3(BJ)": 0.63, "r²SCAN-D4": 1.58, "B2GP-PLYP-D3(BJ)": 2.0, "CCSD(T)": 1.09}], "agreement": {"margin": 0.05, "all methods": {"on_each_member's_sign": {"agree": 4, "disagree": 0}, "on_each_pair's_order": {"agree": 5, "disagree": 1}}, "PBE0-D3(BJ) against ωB97M-V": {"on_each_member's_sign": {"agree": 4, "disagree": 0}, "on_each_pair's_order": {"agree": 5, "disagree": 1}, "mean_difference": 0.217, "mean_absolute_difference_as_percent_of_the_mean_size": 12.1, "mean_absolute_difference_in_changes_between_members_as_percent_of_their_mean_size": 15.6}, "r²SCAN-D4 against ωB97M-V": {"on_each_member's_sign": {"agree": 4, "disagree": 0}, "on_each_pair's_order": {"agree": 5, "disagree": 1}, "mean_difference": 0.805, "mean_absolute_difference_as_percent_of_the_mean_size": 34.8, "mean_absolute_difference_in_changes_between_members_as_percent_of_their_mean_size": 35.8}, "B2GP-PLYP-D3(BJ) against ωB97M-V": {"on_each_member's_sign": {"agree": 4, "disagree": 0}, "on_each_pair's_order": {"agree": 6, "disagree": 0}, "mean_difference": 0.963, "mean_absolute_difference_as_percent_of_the_mean_size": 41.3, "mean_absolute_difference_in_changes_between_members_as_percent_of_their_mean_size": 38.1}, "CCSD(T) against ωB97M-V": {"on_each_member's_sign": {"agree": 4, "disagree": 0}, "on_each_pair's_order": {"agree": 6, "disagree": 0}, "mean_difference": 0.492, "mean_absolute_difference_as_percent_of_the_mean_size": 21.1, "mean_absolute_difference_in_changes_between_members_as_percent_of_their_mean_size": 23.8}}}]}